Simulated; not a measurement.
{"formula": "NdRhSi2", "space_group": "Cmcm", "property": "optical response and colour of a metal", "method": {"name": "r²SCAN", "program": "our DFT code", "known_error": "In our tests on 21 metals, its reflectance near 633 nm missed the measured one by 4 percentage points in the median, but by 19 to 28 in copper, TiN and AuAl₂, and in an earlier test by 38 in VN."}, "notes": ["The spectrum is that of independent particles, without local fields or spin–orbit coupling. The free electrons' damping isn't calculated, but taken as 0.1 eV. The transitions between bands are smeared by 0.1 eV, and their lifetimes, which would smooth peaks and dips, are left out.", "A reflectance is a flat surface's at normal incidence, and the colour is that of its mirror reflection in daylight. They and ε are means over polarisations. The film is free-standing and has that mean ε, and the sunlight is AM1.5G. The sphere is far smaller than the wavelength, and a value for a range is a mean over photon energy.", "The 4f electrons of Nd are held in the core, so every transition from or to them is missing.", "The lowest plasmon is taken as the first energy at which ε₁ rises through zero with an ε₂ under 2, or under 5 if that zero is sharp. The strongest peak of energy loss can lie far higher. Over 8 eV ε₁ often grazes zero, so the plasmon can be many eV wide, and another zero could have counted. Its energy hasn't been tested against measurement.", "The remaining notes are on the crystal's structure and ground state.", "Nd is calculated as trivalent, with its 4f electrons held in the core, so their moment and levels are left out. Its PAW file is pslibrary's, regenerated with an added f projector that was set by agreement with VASP."], "structure": {"cell": {"a": 4.26, "b": 16.739, "c": 4.175}, "sites": [["Nd", "4c", 0, 0.1052, 0.25], ["Rh", "4c", 0, 0.3198, 0.25], ["Si", "4c", 0, 0.4602, 0.25], ["Si", "4c", 0, 0.7505, 0.25]], "relaxed_in": "r²SCAN", "starting_structure": "a calculated one from the Materials Project"}, "values": {"unscreened_plasma_energy_of_free_electrons_eV": 4.92, "least_unscreened_plasma_energy_over_polarisations_eV": 2.99, "polarisation_of_plasmon_and_onset": "along c", "lowest_plasmon_eV": 16.29, "interband_onset_eV": null, "reflectance_percent": {"450 nm": 42, "550 nm": 47, "633 nm": 46, "650 nm": 46}, "permittivity_at_633_nm": {"ε1": 1.8, "ε2": 13}, "interband_ε2": {"0.5 eV": 45, "0.75 eV": 29, "1 eV": 24, "1.25 eV": 17, "1.5 eV": 12, "2 eV": 13, "3 eV": 11, "5 eV": 8.3}, "colour_CIELAB": {"L*": 74, "a*": -2, "b*": 5, "C*": 5}, "sunlight_absorbed_by_an_opaque_piece_percent": 44, "daylight_through_a_10_nm_film_percent": 32, "width_of_hyperbolic_range_eV": 0.0, "absorption_of_a_small_sphere_in_water_um2_per_um3": {"400 to 700 nm": 19, "700 to 1350 nm": 7.9}, "mean_interband_ε2_from_800_to_2500_nm": 24}, "ground_state": {"method": "r²SCAN", "program": "our DFT code", "energy_above_hull_meV_per_atom": 6, "magnetic_order_without_4f_moments": "none"}, "notes_on_the_results": {"notes": ["The free electrons' plasma energy is 4.92 eV (5.3 along a, 3.0 along b and 6.0 along c). The plasmon is given for light polarised along c, where the crystal conducts best. That polarisation's ε₁ first rises through zero at 2.15 eV, but with an ε₂ of 11 that is too damped to count as a plasmon. The lowest zero that is sharp, or has little loss, is the plasmon at 16.29 eV.", "For light polarised along c, the ε₂ of the transitions between bands is already over 1 at 0.3 eV, the lowest energy that is looked at, so no onset is given. A clear window, in which it stays under 1 just above the plasmon, is looked for only where the plasmon lies under 5 eV.", "At 633 nm, by axis, ε is 2.0 + 14i along a, 6.7 + 14i along b and −3.3 + 11i along c. Depending on the polarisation, it reflects 45% along a, 42% along b and 51% along c, a contrast of 9 points.", "The absorption of a small sphere of it in water has no strong, clear peak between 0.5 and 5 eV, but rises to 51 μm² per μm³ by 5 eV. The sphere's plasmon needs ε₁ near −3.5 and a small ε₂.", "From 3.75 eV to 7.20 eV, ε₁ is negative for one polarisation and positive for another, and that is the widest of several such stretches. But to count as hyperbolic it has to be larger in size than ε₂ in both, and no such range is 0.05 eV wide. Within that stretch it comes nearest at 5.62 eV, where ε is 1.6 + 9.3i along a, −1.5 + 8.4i along b and 0.22 + 7.5i along c."]}, "run_times": {"this_property": ["Our DFT code, r²SCAN single point with independent-particle optics (8 atoms, 384 k-points, 64 empty bands): 20 min on 4 vCPUs (AMD EPYC)."]}}